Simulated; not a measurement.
{"material": "amorphous SiO₂/largely crystalline HfO₂ with an oxide layer of 50% Ce and 50% Y", "family": "dipole layers between amorphous silica and largely crystalline hafnia", "design": {"dopant": "Y", "codopant": "Ce", "share": 50}, "added_cations_1e14_per_cm2": {"Ce": 3.63, "Y": 3.63}, "method": "Learned potentials made this structure. NEP89 quenched the two films, and PET-MAD relaxed them, and then, with every mass set to 25 u, melted the middle of the stack at 5000 K, held it at 3200 K for 4.5 ps, cooled it to 1400 K in 9 ps and then to 100 K, and relaxed it. r²SCAN at 500 eV (PAW, Γ point, dipole correction) then relaxed it for up to 12 steps, towards 0.12 eV/Å. Atoms tagged 0 stayed where the potentials put them, and those tagged 2 moved as one body. The undoped stacks' and crystalline oxides' values were calculated beforehand in the DFT code, with the same PAW files. A threshold shift is the vacuum step of a blank, which is the same stack with a layer of HfO₂, less this stack's.", "check_against_measurements": "This method missed its check: for six elements, differences between mean shifts were 0.32 V off, where 0.25 was allowed and predicting no change gives 0.44. That supports a large change's direction, and not its size. The other quantities are unchecked. No measured shift was compared for Ce. Measured with Y alone, in other stacks: −0.14 V for 0.1 nm of its oxide, and −0.22 V for 0.7 nm (Zheng et al., IEEE Transactions on Electron Devices, 2022).", "limits": "There is no silicon channel, gate metal or fixed charge, and the layer was put at the interface by hand. The potentials have no explicit long-range electrostatics. PET-MAD's energies favour large dipoles more than r²SCAN's do, so it probably exaggerates differences between layers. The slab's free faces can set its gap. The melt's height is fixed by an assumed volume for each oxide, which the added thickness mostly repeats.", "note": "This is one small glass. Its step scatters from glass to glass by 0.6 to 1.2 V, depending on the layer, so only the mean of many is a prediction. A state's shares are as the DFT code divides it among the atoms, and another division would give other shares.", "zero_of_the_shifts": "The blank only adds HfO₂ to HfO₂, which should shift nothing, yet its vacuum step lies 0.26 ± 0.05 V from that of the stack with no layer, for an unknown cause. So the zero of these shifts is unsure by about that much, and those from the blank were mostly more negative than the measured ones.", "threshold_shift_of_all_cells_V": {"mean": -0.413, "standard_error": 0.062, "cells": 125, "mean_from_the_stack_with_no_layer": -0.145}, "r2SCAN": {"vacuum_step_hafnia_less_silica_eV": -1.416, "slab_gap_eV": 0.676, "highest_filled_state_shares": {"Si": 0.04, "O": 0.93, "Hf": 0.0, "Y": 0.01, "Ce": 0.02}, "lowest_empty_state_shares": {"Si": 0.0, "O": 0.04, "Hf": 0.0, "Y": 0.0, "Ce": 0.96}, "threshold_shift_V": -0.425, "largest_force_left_eV_per_angstrom": 1.187, "dopants": {"Ce": {"effective_coordination_number": 5.46, "oxygen_bond_angstrom": 2.262, "share_of_its_oxygens_on_Si": 0.33, "share_of_its_oxygens_on_Hf": 0.61}, "Y": {"effective_coordination_number": 5.53, "oxygen_bond_angstrom": 2.263, "share_of_its_oxygens_on_Si": 0.47, "share_of_its_oxygens_on_Hf": 0.58}}, "Si_O_Si_bridges": 43, "oxygens_on_one_Si": 11, "O_O_bonds": 0}, "structure_from_the_learned_potentials": {"cell_angstrom": [10.5, 10.5, 30.0], "elements": "Si O O O O Si Si O O O Si O Si O O Si Si O Si Si O O O O O O O Si O O Si O O O O O O O Si O Si Si O O Si O Si O O O O Si O O O O Si O O O Si O O Si O O Si O O Si Si Si O O O O Hf O O Hf Hf O O O O O Hf O O O O O Hf O O O Hf O O O O O O Hf O O Hf Hf Hf O O O O O Hf O O Hf Hf Hf O O Hf O O Hf O O O O Hf Hf O O Hf O Hf O Hf Hf O Hf Hf O O O Y Ce O O Y O Ce O Y O O O Ce O O O Ce Y O O", "tags": "1111101001001000110101010100110100111100100110101001001000011110010110111121112112111211121211222122111121221212211111122222212121221122221222221111111111111111111111", "positions_angstrom": [[7.235, 3.799, 12.728], [8.36, 8.348, 14.824], [1.351, 8.2, 11.148], [9.598, 8.139, 17.08], [5.917, 4.418, 13.57], [1.683, 9.349, 6.187], [9.215, 6.925, 9.907], [3.358, 4.165, 8.783], [4.925, 0.256, 5.945], [9.589, 5.93, 11.1], [9.61, 0.079, 6.372], [5.833, 0.377, 8.412], [3.956, 1.488, 11.515], [0.012, 7.313, 9.064], [5.95, 8.423, 5.615], [5.747, 9.278, 8.682], [8.493, 2.661, 10.261], [4.68, 2.808, 12.058], [7.364, 8.308, 6.46], [9.196, 0.814, 12.566], [2.105, 6.207, 8.031], [9.893, 3.457, 10.357], [8.967, 1.576, 6.194], [10.306, 10.101, 15.475], [4.511, 8.769, 7.736], [5.788, 8.842, 10.224], [7.072, 8.589, 8.043], [4.584, 9.181, 6.142], [9.978, 1.805, 13.567], [3.872, 8.514, 11.926], [1.116, 0.447, 8.492], [4.089, 7.682, 17.652], [8.209, 4.13, 6.884], [3.106, 8.949, 5.464], [7.132, 2.267, 13.344], [2.282, 6.722, 12.894], [8.71, 1.273, 11.102], [5.123, 0.316, 11.765], [8.014, 2.541, 7.116], [8.266, 6.064, 8.784], [7.267, 9.33, 14.072], [0.682, 6.831, 7.659], [0.907, 7.991, 6.581], [9.198, 8.472, 10.621], [5.3, 9.207, 11.718], [1.533, 2.036, 8.477], [9.858, 8.543, 15.535], [8.243, 2.182, 8.688], [1.432, 4.995, 10.26], [2.145, 10.183, 7.499], [6.48, 2.259, 6.708], [0.152, 9.248, 10.904], [10.131, 0.107, 7.929], [10.202, 5.732, 7.003], [8.091, 10.394, 13.254], [7.892, 6.78, 6.29], [8.597, 5.654, 7.234], [3.987, 2.076, 7.517], [8.492, 9.428, 6.052], [0.613, 4.345, 12.673], [0.139, 4.654, 11.19], [3.412, 6.56, 10.34], [7.352, 3.539, 11.071], [5.31, 1.259, 7.149], [0.48, 10.253, 5.493], [3.499, 1.686, 10.004], [3.064, 2.584, 8.715], [0.925, 10.34, 9.97], [6.235, 8.659, 12.956], [2.675, 5.5, 9.35], [2.725, 7.46, 11.521], [1.981, 7.54, 14.257], [6.138, 2.368, 18.863], [2.395, 8.276, 19.903], [1.934, 9.236, 22.722], [9.969, 3.205, 17.179], [0.513, 9.139, 19.014], [2.879, 1.126, 12.649], [8.932, 9.236, 22.721], [2.3, 3.408, 16.631], [1.735, 6.533, 20.488], [3.684, 8.91, 24.535], [1.402, 5.604, 18.729], [2.498, 9.079, 14.296], [8.128, 1.486, 16.708], [1.93, 1.264, 22.521], [10.044, 1.187, 16.834], [0.075, 5.187, 20.886], [3.512, 5.445, 20.764], [5.433, 3.985, 22.721], [1.632, 8.393, 17.484], [8.934, 3.988, 22.724], [8.697, 6.346, 20.355], [3.956, 2.602, 20.35], [3.683, 1.217, 24.475], [0.182, 6.47, 24.485], [3.685, 10.349, 23.004], [6.259, 10.017, 15.16], [7.183, 6.468, 24.48], [1.934, 3.988, 22.719], [6.373, 4.989, 17.98], [7.323, 0.398, 20.859], [5.452, 10.191, 18.931], [5.46, 1.097, 20.37], [0.186, 3.658, 24.534], [10.373, 7.634, 20.138], [5.433, 7.764, 24.111], [0.182, 10.351, 23.005], [2.403, 6.513, 17.217], [7.182, 3.658, 24.536], [0.245, 10.391, 20.857], [0.182, 8.912, 24.534], [8.931, 1.264, 22.524], [0.355, 2.483, 20.614], [7.816, 3.459, 17.545], [8.725, 2.808, 19.343], [1.808, 2.873, 18.568], [9.18, 1.178, 20.414], [3.592, 9.413, 18.613], [8.932, 7.764, 24.111], [8.934, 6.516, 22.527], [3.684, 6.468, 24.483], [5.432, 2.513, 24.11], [5.431, 1.263, 22.524], [0.183, 1.218, 24.477], [2.159, 1.557, 20.304], [7.181, 8.91, 24.535], [3.68, 0.069, 20.798], [5.431, 6.511, 22.527], [6.105, 2.905, 16.167], [8.933, 2.513, 24.11], [1.932, 7.765, 24.114], [1.222, 1.893, 15.728], [7.107, 5.162, 20.869], [0.183, 5.103, 23.012], [5.434, 9.235, 22.718], [3.684, 5.102, 23.009], [7.184, 1.217, 24.481], [0.08, 3.909, 19.156], [7.184, 5.1, 23.009], [1.932, 6.516, 22.53], [1.933, 2.513, 24.106], [7.184, 10.351, 23.007], [3.683, 3.659, 24.534], [1.304, 4.958, 16.047], [10.412, 10.146, 12.281], [10.088, 4.032, 14.484], [5.135, 4.486, 19.715], [5.994, 6.987, 15.785], [4.046, 10.348, 16.775], [4.444, 8.618, 15.557], [9.729, 0.217, 18.556], [5.359, 4.963, 15.713], [3.045, 6.825, 15.282], [6.034, 0.818, 17.114], [7.65, 7.517, 19.152], [9.014, 5.276, 18.649], [8.493, 4.576, 13.278], [5.168, 2.154, 14.011], [3.704, 4.824, 17.414], [0.411, 7.55, 14.745], [3.698, 3.249, 15.158], [7.794, 6.772, 17.229], [1.37, 0.522, 13.975], [1.974, 0.2, 18.792], [8.129, 4.908, 16.101]]}, "structure_after_r2SCAN": {"cell_angstrom": [10.5, 10.5, 30.0], "elements": "Si O O O O Si Si O O O Si O Si O O Si Si O Si Si O O O O O O O Si O O Si O O O O O O O Si O Si Si O O Si O Si O O O O Si O O O O Si O O O Si O O Si O O Si O O Si Si Si O O O O Hf O O Hf Hf O O O O O Hf O O O O O Hf O O O Hf O O O O O O Hf O O Hf Hf Hf O O O O O Hf O O Hf Hf Hf O O Hf O O Hf O O O O Hf Hf O O Hf O Hf O Hf Hf O Hf Hf O O O Y Ce O O Y O Ce O Y O O O Ce O O O Ce Y O O", "tags": "1111101001001000110101010100110100111100100110101001001000011110010110111121112112111211121211222122111121221212211111122222212121221122221222221111111111111111111111", "positions_angstrom": [[7.496, 3.768, 12.743], [8.374, 7.931, 14.222], [1.217, 8.212, 11.322], [9.25, 7.433, 16.646], [6.104, 3.876, 13.634], [1.683, 9.349, 6.187], [9.219, 6.886, 9.901], [3.358, 4.165, 8.783], [4.925, 0.256, 5.945], [9.636, 5.881, 11.074], [9.61, 0.079, 6.372], [5.833, 0.377, 8.412], [3.752, 1.316, 11.568], [0.012, 7.313, 9.064], [5.95, 8.423, 5.615], [5.747, 9.278, 8.682], [8.555, 2.616, 10.237], [4.459, 2.481, 12.445], [7.364, 8.308, 6.46], [8.971, 0.905, 12.713], [2.105, 6.207, 8.031], [9.926, 3.455, 10.222], [8.967, 1.576, 6.194], [10.259, 9.416, 15.279], [4.511, 8.769, 7.736], [5.68, 8.8, 10.188], [7.072, 8.589, 8.043], [4.584, 9.181, 6.142], [10.055, 1.474, 13.843], [3.735, 8.472, 11.945], [1.116, 0.447, 8.492], [3.986, 6.916, 17.545], [8.209, 4.13, 6.884], [3.106, 8.949, 5.464], [7.838, 2.212, 13.262], [2.306, 6.422, 12.714], [8.831, 1.249, 11.08], [5.031, 0.197, 11.874], [8.014, 2.541, 7.116], [8.266, 6.064, 8.784], [7.227, 8.985, 13.853], [0.682, 6.831, 7.659], [0.907, 7.991, 6.581], [9.101, 8.415, 10.578], [5.176, 9.077, 11.672], [1.533, 2.036, 8.477], [9.715, 7.892, 15.18], [8.243, 2.182, 8.688], [1.475, 4.983, 10.292], [2.145, 10.183, 7.499], [6.48, 2.259, 6.708], [0.012, 9.254, 10.924], [10.131, 0.107, 7.929], [10.202, 5.732, 7.003], [7.735, 10.4, 13.265], [7.892, 6.78, 6.29], [8.597, 5.654, 7.234], [3.987, 2.076, 7.517], [8.492, 9.428, 6.052], [0.55, 4.086, 12.601], [0.158, 4.586, 11.15], [3.372, 6.648, 10.255], [7.44, 3.504, 11.107], [5.31, 1.259, 7.149], [0.48, 10.253, 5.493], [3.618, 1.766, 10.02], [3.064, 2.584, 8.715], [0.869, 10.282, 9.963], [6.185, 8.386, 12.742], [2.675, 5.5, 9.35], [2.609, 7.416, 11.482], [1.949, 6.986, 14.186], [6.173, 1.584, 18.806], [2.479, 7.372, 19.779], [2.02, 8.327, 22.656], [10.108, 2.372, 17.14], [0.638, 8.318, 19.061], [2.441, 0.701, 12.255], [9.019, 8.327, 22.654], [2.387, 2.543, 16.567], [1.803, 5.644, 20.418], [3.77, 8.001, 24.469], [1.468, 4.71, 18.669], [2.473, 8.506, 14.39], [8.189, 0.667, 16.735], [2.016, 0.354, 22.454], [10.132, 0.358, 16.742], [0.174, 4.289, 20.83], [3.596, 4.546, 20.693], [5.519, 3.075, 22.654], [1.295, 7.393, 17.386], [9.02, 3.079, 22.658], [8.794, 5.466, 20.311], [4.054, 1.739, 20.346], [3.769, 0.308, 24.409], [0.268, 5.56, 24.419], [3.771, 9.44, 22.938], [6.215, 9.38, 15.096], [7.27, 5.559, 24.414], [2.021, 3.079, 22.653], [6.434, 4.146, 17.865], [7.421, -0.458, 20.788], [5.632, 9.365, 18.881], [5.577, 0.252, 20.329], [0.272, 2.749, 24.468], [10.466, 6.748, 20.107], [5.519, 6.854, 24.044], [0.268, 9.442, 22.939], [2.309, 5.728, 17.112], [7.268, 2.749, 24.47], [0.314, 9.512, 20.823], [0.269, 8.002, 24.468], [9.017, 0.355, 22.458], [0.447, 1.59, 20.541], [7.969, 2.66, 17.459], [8.805, 1.948, 19.286], [1.959, 2.021, 18.537], [9.269, 0.314, 20.332], [3.769, 8.614, 18.647], [9.019, 6.855, 24.045], [9.021, 5.606, 22.46], [3.771, 5.559, 24.416], [5.519, 1.603, 24.044], [5.517, 0.354, 22.458], [0.269, 0.309, 24.411], [2.268, 0.713, 20.254], [7.268, 8.0, 24.469], [3.816, -0.818, 20.72], [5.517, 5.602, 22.461], [6.338, 2.156, 15.979], [9.02, 1.604, 24.044], [2.018, 6.856, 24.048], [1.443, 0.931, 15.834], [7.18, 4.246, 20.787], [0.27, 4.194, 22.945], [5.52, 8.325, 22.652], [3.77, 4.192, 22.943], [7.27, 0.308, 24.415], [0.183, 3.03, 19.101], [7.27, 4.191, 22.943], [2.018, 5.606, 22.464], [2.02, 1.604, 24.04], [7.271, 9.442, 22.941], [3.769, 2.75, 24.468], [1.393, 4.126, 15.947], [10.126, 10.042, 12.317], [10.101, 3.69, 14.456], [5.238, 3.628, 19.678], [6.005, 6.235, 15.796], [4.103, 9.538, 16.851], [4.442, 7.898, 15.521], [9.878, -0.624, 18.476], [5.28, 4.241, 15.777], [2.964, 6.138, 15.169], [6.063, 0.076, 17.061], [7.738, 6.668, 19.183], [9.097, 4.41, 18.61], [8.564, 4.759, 13.32], [5.712, 1.605, 13.88], [3.747, 4.056, 17.382], [0.351, 6.867, 14.552], [3.914, 2.42, 15.23], [7.831, 5.95, 17.212], [1.291, -0.068, 13.849], [2.108, -0.69, 18.78], [8.338, 4.125, 16.06]]}, "run_times": ["melt and quench of 2 cells with the learned potential PET-MAD, 64 runs (166 atoms): 2,122 to 6,489 s each on 4 vCPUs (AMD EPYC, Intel Xeon).", "r²SCAN relaxation, 128 runs (166 atoms): 437 to 18,633 s each on 16 vCPUs (AMD EPYC, Intel Xeon).", "HSE06 single point, 4 runs (166 atoms): 492 to 839 s each on 16 vCPUs (AMD EPYC)."]}